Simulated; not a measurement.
{"series": "Guests on sites of Co at the I2 stacking fault on (0 0 0 1) in hcp Co", "what_changes": "the guest", "about": "These values are gathered from the members' own records, and the series may have further members that aren't given here. A pair of members is compared in the methods that have both. The methods disagree on it if two put it in opposite orders, each by more than any stated margin, and it's otherwise too close to tell if one is within that margin. Signs are counted likewise. A percentage is null where the mean size is within the margin. Agreement between methods doesn't show that they're right.", "quantities": [{"quantity": "the segregation energy on the site nearest the fault's middle, in eV", "methods_and_checks": [{"for": ["a vacancy of Co"], "about": "Each energy is against a site far from the fault, and is negative where the fault binds the guest. These segregation energies haven't been checked against measurements."}, {"for": ["Li on a site of Co", "Be on a site of Co", "Mg on a site of Co", "Si on a site of Co", "P on a site of Co", "S on a site of Co", "Ca on a site of Co", "Sc on a site of Co", "Ti on a site of Co", "V on a site of Co", "Cr on a site of Co", "Mn on a site of Co", "Fe on a site of Co", "Ni on a site of Co", "Cu on a site of Co", "Zn on a site of Co", "Ga on a site of Co", "Ge on a site of Co", "As on a site of Co", "Se on a site of Co", "Y on a site of Co", "Zr on a site of Co", "Nb on a site of Co", "Mo on a site of Co", "Ru on a site of Co", "Rh on a site of Co", "Pd on a site of Co", "Ag on a site of Co", "Cd on a site of Co", "In on a site of Co", "Sn on a site of Co", "Sb on a site of Co", "Te on a site of Co", "La on a site of Co", "Hf on a site of Co", "Ta on a site of Co", "W on a site of Co", "Re on a site of Co", "Os on a site of Co", "Ir on a site of Co", "Pt on a site of Co", "Au on a site of Co", "Pb on a site of Co", "Bi on a site of Co"], "about": "Each energy is against a site far from the fault, and is negative where the fault binds the guest. No segregation energy has been checked directly. The changes that they imply in an intrinsic fault's energy missed their check against four measured alloys of Cu and Ag, with 5 to 10% of solute: all fell, as measured, but the median error was 75% (8 mJ/m²), and the three of Cu fell too far."}], "members": [{"member": "a vacancy of Co"}, {"member": "Li on a site of Co"}, {"member": "Be on a site of Co"}, {"member": "Mg on a site of Co"}, {"member": "Si on a site of Co"}, {"member": "P on a site of Co"}, {"member": "S on a site of Co"}, {"member": "Ca on a site of Co"}, {"member": "Sc on a site of Co"}, {"member": "Ti on a site of Co"}, {"member": "V on a site of Co"}, {"member": "Cr on a site of Co"}, {"member": "Mn on a site of Co"}, {"member": "Fe on a site of Co"}, {"member": "Ni on a site of Co"}, {"member": "Cu on a site of Co"}, {"member": "Zn on a site of Co"}, {"member": "Ga on a site of Co"}, {"member": "Ge on a site of Co"}, {"member": "As on a site of Co"}, {"member": "Se on a site of Co"}, {"member": "Y on a site of Co"}, {"member": "Zr on a site of Co"}, {"member": "Nb on a site of Co"}, {"member": "Mo on a site of Co"}, {"member": "Ru on a site of Co"}, {"member": "Rh on a site of Co"}, {"member": "Pd on a site of Co"}, {"member": "Ag on a site of Co"}, {"member": "Cd on a site of Co"}, {"member": "In on a site of Co"}, {"member": "Sn on a site of Co"}, {"member": "Sb on a site of Co"}, {"member": "Te on a site of Co"}, {"member": "La on a site of Co"}, {"member": "Hf on a site of Co"}, {"member": "Ta on a site of Co"}, {"member": "W on a site of Co"}, {"member": "Re on a site of Co"}, {"member": "Os on a site of Co"}, {"member": "Ir on a site of Co"}, {"member": "Pt on a site of Co"}, {"member": "Au on a site of Co"}, {"member": "Pb on a site of Co"}, {"member": "Bi on a site of Co"}]}, {"quantity": "the segregation energy on the next site, 3.0 Å from the fault's middle, in eV", "methods_and_checks": [{"for": ["a vacancy of Co"], "about": "Each energy is against a site far from the fault, and is negative where the fault binds the guest. These segregation energies haven't been checked against measurements."}, {"for": ["Li on a site of Co", "Be on a site of Co", "Mg on a site of Co", "Si on a site of Co", "P on a site of Co", "S on a site of Co", "Ca on a site of Co", "Sc on a site of Co", "Ti on a site of Co", "V on a site of Co", "Cr on a site of Co", "Mn on a site of Co", "Fe on a site of Co", "Ni on a site of Co", "Cu on a site of Co", "Zn on a site of Co", "Ga on a site of Co", "Ge on a site of Co", "As on a site of Co", "Se on a site of Co", "Y on a site of Co", "Zr on a site of Co", "Nb on a site of Co", "Mo on a site of Co", "Ru on a site of Co", "Rh on a site of Co", "Pd on a site of Co", "Ag on a site of Co", "Cd on a site of Co", "In on a site of Co", "Sn on a site of Co", "Sb on a site of Co", "Te on a site of Co", "La on a site of Co", "Hf on a site of Co", "Ta on a site of Co", "W on a site of Co", "Re on a site of Co", "Os on a site of Co", "Ir on a site of Co", "Pt on a site of Co", "Au on a site of Co", "Pb on a site of Co", "Bi on a site of Co"], "about": "Each energy is against a site far from the fault, and is negative where the fault binds the guest. No segregation energy has been checked directly. The changes that they imply in an intrinsic fault's energy missed their check against four measured alloys of Cu and Ag, with 5 to 10% of solute: all fell, as measured, but the median error was 75% (8 mJ/m²), and the three of Cu fell too far."}], "members": [{"member": "a vacancy of Co"}, {"member": "Li on a site of Co"}, {"member": "Be on a site of Co"}, {"member": "Mg on a site of Co"}, {"member": "Si on a site of Co"}, {"member": "P on a site of Co"}, {"member": "S on a site of Co"}, {"member": "Ca on a site of Co"}, {"member": "Sc on a site of Co"}, {"member": "Ti on a site of Co"}, {"member": "V on a site of Co"}, {"member": "Cr on a site of Co"}, {"member": "Mn on a site of Co"}, {"member": "Fe on a site of Co"}, {"member": "Ni on a site of Co"}, {"member": "Cu on a site of Co"}, {"member": "Zn on a site of Co"}, {"member": "Ga on a site of Co"}, {"member": "Ge on a site of Co"}, {"member": "As on a site of Co"}, {"member": "Se on a site of Co"}, {"member": "Y on a site of Co"}, {"member": "Zr on a site of Co"}, {"member": "Nb on a site of Co"}, {"member": "Mo on a site of Co"}, {"member": "Ru on a site of Co"}, {"member": "Rh on a site of Co"}, {"member": "Pd on a site of Co"}, {"member": "Ag on a site of Co"}, {"member": "Cd on a site of Co"}, {"member": "In on a site of Co"}, {"member": "Sn on a site of Co"}, {"member": "Sb on a site of Co"}, {"member": "Te on a site of Co"}, {"member": "La on a site of Co"}, {"member": "Hf on a site of Co"}, {"member": "Ta on a site of Co"}, {"member": "W on a site of Co"}, {"member": "Re on a site of Co"}, {"member": "Os on a site of Co"}, {"member": "Ir on a site of Co"}, {"member": "Pt on a site of Co"}, {"member": "Au on a site of Co"}, {"member": "Pb on a site of Co"}, {"member": "Bi on a site of Co"}]}]}